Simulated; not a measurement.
{"formula": "Ba3SrSb2O9", "space_group": "P-1", "property": "effective masses", "method": {"name": "r²SCAN without spin–orbit coupling or phonons, as the bare bands' conductivity masses, averaged over each edge's carriers at 300 K", "program": "The DFT code and BoltzTraP2 26.3.1", "known_error": "We have no test on bands as narrow as its holes', whose masses depend strongly on the functional, and whose real carriers often hop as small polarons, while in our tests the electrons' masses of 12 semiconductors were 8% off HSE06's."}, "notes": ["A carrier's mass is the harmonic mean over directions.", "The distance to the next band is the least at one k-point, among the states within 0.1 eV of the edge.", "Coordinates of k are in the reciprocal axes of the conventional cell.", "The remaining notes are on the crystal's structure and ground state.", "The gap in r²SCAN is typically 20 to 30% too narrow, by our tests."], "values": {"electron_mass_mₑ": 0.45, "electron_masses_by_direction_mₑ": {"at 12° from c": 0.4, "at 8° from the normal to the ac plane": 0.48, "at 16° from a": 0.49}, "electron_density_of_states_mass_mₑ": 0.44, "effective_density_of_conduction_states_at_300_K_per_cm3": 7.3e+18, "conduction_bottom_at": "Γ", "distance_to_the_next_conduction_band_eV": 0.65, "hole_mass_mₑ": 9.4, "hole_masses_by_direction_mₑ": {"at 8° from b": 5.4, "at 13° from the normal to the bc plane": 11, "at 12° from c": 24}, "hole_density_of_states_mass_mₑ": 8.7, "effective_density_of_valence_states_at_300_K_per_cm3": 6.4e+20, "valence_top_at": "zone-boundary point k = (0.5, 0, −0.5)", "distance_to_the_next_valence_band_eV": 0.0}, "structure": {"cell": {"a": 6.114, "b": 6.118, "c": 15.173, "alpha": 90.17, "beta": 91.99, "gamma": 119.79}, "sites": [["Ba", "2i", 0.0115, 1.005, 0.2498], ["Ba", "2i", 0.3087, 0.6465, 0.9067], ["Ba", "2i", 0.3567, 0.6781, 0.5976], ["Sr", "1a", 0, 0, 0], ["Sr", "1b", 0, 0, 0.5], ["Sb", "2i", 0.3087, 0.6493, 0.344], ["Sb", "2i", 0.3591, 0.6874, 0.1562], ["O", "2i", 0.0542, 0.5641, 0.2346], ["O", "2i", 0.0815, 0.327, 0.3939], ["O", "2i", 0.1761, 0.8421, 0.3981], ["O", "2i", 0.1774, 0.3999, 0.0767], ["O", "2i", 0.2756, 0.908, 0.0906], ["O", "2i", 0.3131, 0.1996, 0.891], ["O", "2i", 0.4151, 0.2602, 0.5713], ["O", "2i", 0.4378, 0.486, 0.2544], ["O", "2i", 0.5151, 0.9468, 0.2612]], "relaxed_in": "r²SCAN", "starting_structure": "a measured one from the Crystallography Open Database"}, "ground_state": {"method": "r²SCAN", "program": "dft", "energy_above_hull_meV_per_atom": 0, "magnetic_order": "none"}, "run_times": {"this_property": ["r²SCAN single point with band energies, 5 runs (30 atoms, 24 k-points): from 42 s (bands at 263 k-points) to 78 s (bands at 320 k-points) on 16 vCPUs (AMD EPYC), summing to 4.3 min.", "BoltzTraP2, band interpolation and Boltzmann transport (30 atoms, 13 bands, 598 irreducible k-points): 9 s on 4 vCPUs (AMD EPYC).", "Together these used 70 vCPU-minutes."]}}